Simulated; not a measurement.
{"formula": "Y2TiVO6", "space_group": "P2_1/c", "property": "surface energy and band edges", "of": {"face": "(0 0 1)", "termination": "half a plane of Y2O2, with 2 O at 1.42 Å, TiV at 1.88 Å, 2 O at 2.33 Å, Y2O2 at 3.79 Å and 2 O at 5.25 Å beneath it as cut"}, "method": {"name": "r²SCAN+U (U = 1.4 eV on Ti and 1 eV on V) on a slab, with HSE06 for the band edges that are marked so", "program": "dft", "known_error": "Magnets with a gap are untested, and on ten faces of other crystals ionisation energies were on average 0.8 eV too low in r²SCAN and 0.4 eV off in HSE06, and up to 1.7 and 1.1 too low. No slab in those tests had a U."}, "notes": ["The slab was started in the crystal's magnetic order, and no other was tried at the face.", "The band edges are the crystal's own, and leave out the face's states in the gap.", "The moments are sizes, for each element's outermost atoms, however deep those lie. Each is within a sphere whose radius is about 0.4 of its atom's shortest bond, so a change in that bond at the face changes the value by that alone.", "The cut leaves half of one plane on each side, and a face that ends in a whole plane can have very different values.", "The cut breaks 26.7 Y–O (2.28 to 2.76 Å) and 6.7 V–O (2.10 Å) bonds per nm², for the two new faces together.", "With a U, the d or f electrons at a face may have several states, and no other was sought.", "The slab is bare and stoichiometric. A learned potential (PET-OMat) chose its cut and starting positions, from which r²SCAN+U relaxed it, with its middle held. A reconstruction may have been missed.", "The remaining notes are on the crystal's structure and ground state.", "In our tests on oxides, the gap in r²SCAN with a U missed measured ones by 0.5 eV on average, and was about as often too wide as too narrow.", "r²SCAN+U can choose the wrong magnetic order, or give one to a crystal that really has none."], "caution": "Some of these results are doubtful; see the notes after them.", "values": {"surface_energy_J_per_m2": 2.2, "ionisation_energy_eV": 1.99, "electron_affinity_eV": 1.05, "ionisation_energy_hse06_eV": 2.3, "electron_affinity_hse06_eV": 0.58, "gap_at_face_eV": 0.42, "empty_surface_states_below_conduction_bottom_eV": 0.52, "tensile_surface_stress_averaged_over_directions_N_per_m": 0.1, "outer_atoms_move_out_from_slab_middle_A": {"O": -0.03, "Y": -0.4}, "moment_within_spheres_of_topmost_atoms_μB": {"V": 1.87}, "their_moment_within_spheres_in_the_crystal_μB": {"V": 2.09}}, "structure": {"cell": {"a": 5.305, "b": 5.648, "c": 9.263, "beta": 124.21}, "sites": [["Y", "4e", 0.2714, 0.0692, 0.7518], ["Ti", "2a", 0, 0, 0], ["V", "2d", 0.5, 0, 0.5], ["O", "4e", 0.1234, 0.0469, 0.242], ["O", "4e", 0.2444, 0.7062, 0.0635], ["O", "4e", 0.3565, 0.1858, 0.0556]], "relaxed_in": "r²SCAN+U (U = 1.4 eV on Ti and 1 eV on V)", "starting_structure": "a calculated one from the Alexandria database", "slab": {"atoms": 60, "thickness_A": 23.0, "surface_cell": {"a": 5.3, "b": 5.65, "gamma": 90.0}}}, "ground_state": {"method": "r²SCAN+U", "program": "dft", "energy_above_hull_meV_per_atom": 0, "magnetic_order": "antiferromagnetic"}, "notes_on_the_results": {"notes": ["Another cut of this face, which the learned potential puts about as low or lower, wasn't calculated to the end or failed a check.", "The remaining notes are on the crystal's structure and ground state.", "The lowest calculated mixture of competing phases rests on the fitted energy of V, with which that metal's compounds are usually off by 0.1 eV for each of its atoms, and seldom by over 0.3. Alloys and other metal-rich compounds of V are left out in r²SCAN+U, and one of them might lower the mixture."]}, "run_times": {"this_property": ["The learned potential PET-OMat, first guess at the structure, which DFT may not use (20 atoms): 12 s on 4 vCPUs (Intel Xeon).", "The learned potential PET-OMat, screening and relaxations of candidate slabs, 4 runs: from 63 s (at most 96 atoms, 1 face) to 5.5 min (at most 96 atoms, 14 faces) on 16 vCPUs, summing to 10 min.", "r²SCAN+U relaxation in a fixed cell, 6 runs (spin-polarised, cell with vacuum): from 96 s (80 atoms, 9 k-points, 6 steps) to 6.3 min (120 atoms, 9 k-points, 6 steps) on 16 vCPUs, summing to 25 min.", "r²SCAN+U single point, 15 runs (spin-polarised): from 33 s (20 atoms, 144 k-points) to 16 min (60 atoms, 110 k-points, cell with vacuum) on 16 vCPUs, summing to 52 min.", "r²SCAN+U single point with band energies, 5 runs (spin-polarised): from 11 s (20 atoms, 36 k-points, bands at 1 k-point) to 11 min (120 atoms, 12 k-points, bands at 17 k-points, cell with vacuum) on 16 vCPUs (Intel Xeon), summing to 25 min.", "HSE06 single point with band energies (20 atoms, 36 k-points, bands at 5 k-points, spin-polarised): 2.0 min on 16 vCPUs (Intel Xeon).", "HSE06 single point, 3 runs (spin-polarised, cell with vacuum): from 5.0 min (40 atoms, 12 k-points) to 25 min (80 atoms, 6 k-points) on 16 vCPUs (Intel Xeon), summing to 37 min.", "Together these used 40 vCPU-hours.", "These runs were for 4 cuts of its faces together."]}}